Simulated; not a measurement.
{"formula": "CsGeSbBr6", "space_group": "P312", "property": "refractive index and optical absorption", "method": {"name": "r²SCAN+rVV10 by independent particles, moved to HSE06's gap, without excitons, local fields, phonons or spin–orbit coupling", "program": "dft", "known_error": "In our tests on 54 crystals with direct gaps over 1.2 eV, it missed the refractive index measured below the gap by 3% on average, while Abbe numbers were about a quarter too high, and absorption near the edge was often only half the measured."}, "notes": ["If p, d or f levels of Sb form a band edge, spin–orbit coupling mixes them, which can brighten a weak or forbidden transition, though not one that parity forbids, and can shrink the spread between polarisations.", "The onsets share the error of HSE06's gap. In our tests on 31 oxides and halides of Zn, Cd, Ga, In, Ge, Sn or Sb, HSE06's gap was nearly always narrower than the measured one, by 0.55 eV on average.", "The remaining notes are on the crystal's structure and ground state.", "The gap of a halide in r²SCAN+rVV10 is typically 25 to 35% too narrow, by our tests.", "With spin–orbit coupling a gap in r²SCAN+rVV10 is usually too narrow, so it needn't be nearer the real one than the gap without."], "caution": "Some of these results are doubtful; see the notes after them.", "values": {"refractive_index_at_long_wavelengths": 2.07, "electronic_permittivity": 4.28, "refractive_index_at_589_nm": 2.19, "refractive_index_at_589_nm_by_polarisation": {"across c": 2.2, "along c": 2.16}, "birefringence_at_long_wavelengths": 0.027, "birefringence_at_589_nm": 0.042, "abbe_number": 11, "onset_of_direct_absorption_at_1_per_μm_eV": 3.63, "onset_above_band_gap_eV": 0.16, "onset_of_direct_absorption_at_10_per_μm_eV": 3.76, "direct_absorption_at_589_nm_per_μm": 0, "efficiency_of_an_ideal_solar_cell_0.5_μm_thick_by_direct_absorption_percent": 0.9}, "structure": {"cell": {"a": 7.164, "c": 8.078}, "sites": [["Cs", "1a", 0, 0, 0], ["Ge", "1d", "1/3", "2/3", 0.5], ["Sb", "1f", "2/3", "1/3", 0.5], ["Br", "6l", 0.001, 0.3681, 0.2961]], "relaxed_in": "r²SCAN+rVV10", "starting_structure": "a calculated one from the Alexandria database"}, "ground_state": {"method": "r²SCAN+rVV10", "program": "dft", "energy_above_hull_meV_per_atom": 67, "magnetic_order": "none"}, "notes_on_the_results": {"notes": ["Every transition is moved up by 0.49 eV, which makes the least direct gap 3.53 eV, as in HSE06. The band gap in HSE06 is 3.47 eV, and without phonons nothing is absorbed between the two.", "The transition across r²SCAN+rVV10's least direct gap, at A, is weak: its Kane energy 2|p|²/m is 0.63 eV, as a mean over polarisations (0.00 across c and 1.9 along c). The first transition at that point whose mean Kane energy is 1 eV or more lies 0.42 eV higher.", "Some polarisation reaches 1 per μm at 3.55 eV, and at 3.69 eV all of them do, a spread of 0.15 eV. By axis, it is first reached at 3.69 eV across c and 3.55 eV along c.", "Up to 11 eV, the mean ε₂, smoothed by 0.1 eV, has peaks of 7.2 at 4.2 eV, 8.6 at 4.9 eV, 7.9 at 5.7 eV and 6.4 at 6.5 eV.", "Spin–orbit coupling, which is left out, narrows the least direct gap by 0.14 eV, and may move the onsets by as much."]}, "run_times": {"this_property": ["HSE06 single point with band energies (9 atoms, 48 k-points, bands at 4 k-points): 41 s on 16 vCPUs (Intel Xeon).", "r²SCAN+rVV10 single point with independent-particle optics (9 atoms, 4×4×4 k-mesh, 101 bands, k·p interpolation between the k-points): 78 s on 4 vCPUs (Intel Xeon).", "r²SCAN+rVV10 single point with independent-particle optics (9 atoms, 4×4×4 k-mesh, 1 k-point for the optics, 24 empty bands): 48 s on 4 vCPUs (Intel Xeon).", "Together these used 19 vCPU-minutes."]}}